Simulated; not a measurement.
{"formula": "Sr2CaWN4", "space_group": "Pmn2_1", "property": "elastic stiffness", "method": {"name": "r²SCAN, from the stresses under strains of about 1% with the atoms relaxed, at 0 K", "program": "dft", "known_error": "In our tests of r²SCAN on semiconductors and insulators without moments, the bulk modulus was typically 6% from the measured one (167 crystals), and the shear modulus 4%, mostly too high (57)."}, "notes": ["The constants are the independent ones, in Voigt's notation, with x along a and y in the plane of a and b.", "The values leave out spin–orbit coupling.", "The remaining notes are on the crystal's structure and ground state.", "The gap in r²SCAN is typically 20 to 30% too narrow, by our tests."], "structure": {"cell": {"a": 7.669, "b": 6.862, "c": 5.637}, "sites": [["Sr", "4b", 0.2443, 0.1762, 0], ["Ca", "2a", 0, 0.3563, 0.4923], ["W", "2a", 0, 0.6703, 0.9682], ["N", "2a", 0, 0.4103, 0.0739], ["N", "2a", 0, 0.6605, 0.6416], ["N", "4b", 0.2099, 0.8042, 0.044]], "relaxed_in": "r²SCAN", "starting_structure": "a calculated one from the Alexandria database"}, "values": {"bulk_modulus_GPa": null, "shear_modulus_GPa": null, "young_modulus_GPa": null, "poisson_ratio": null, "elastically_stable": false, "elastic_constants_GPa": {"C11": 114, "C12": 77.3, "C13": 61.4, "C22": 129, "C23": 75.2, "C33": 80.8, "C44": 43.8, "C55": 41.4, "C66": -4.4}, "density_g_per_cm3": 5.1}, "ground_state": {"method": "r²SCAN", "program": "dft", "energy_above_hull_meV_per_atom": 55, "magnetic_order": "none"}, "notes_on_the_results": {"notes": ["The crystal is mechanically unstable, and has no moduli: the strain ε₆ lowers its energy."]}, "run_times": {"this_property": ["r²SCAN relaxation in a fixed cell for the elastic constants, 7 runs (16 atoms, 72 k-points): from 13 s (3 steps) to 26 s (5 steps) on 16 vCPUs (AMD EPYC), summing to 2.5 min."]}}